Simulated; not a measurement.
{"series": "desorption of a radical, as the reaction changes (crystal: InP; face: (111)A-2×2; cover of the other sites: none; other atom's group: nothing; at a surface In atom)", "what_changes": "the reaction", "about": "These values are gathered from the members' own records, and the series may have further members that aren't given here. A pair of members is compared in the methods that have both. The methods disagree on it if two put it in opposite orders, each by more than any stated margin, and it's otherwise too close to tell if one is within that margin. Signs are counted likewise. A percentage is null where the mean size is within the margin. Agreement between methods doesn't show that they're right.", "quantities": [{"quantity": "the desorption energy, in eV", "methods_and_checks": ["Plane-wave PAW DFT on slabs in the DFT code, with no zero-point terms. A learned potential proposed the structures, r²SCAN+rVV10 converged them, and any other method is a single point on those. Too few measurements were found to check this sort of step. Against the measured barrier to methyl's desorption from GaAs(001), whose face and coverage needn't be ours, r²SCAN+rVV10 was 0.37 eV too low (19% of its size). On the same structures the error was 0.26 eV (13%) in HSE06-D3(BJ), 0.36 eV (18%) in rev-vdW-DF2, 0.74 eV (38%) in RPBE. RPBE has no dispersion term, so can put a state that dispersion binds, as it does a large adsorbed molecule, far too high. The methods' agreement is therefore also counted without it."], "members": [{"member": "CH₃* → CH₃(g)", "r²SCAN+rVV10": 1.02, "HSE06-D3(BJ)": 0.96, "rev-vdW-DF2": 1.17, "RPBE": 0.93}, {"member": "Cl* → Cl(g)", "r²SCAN+rVV10": 2.72, "HSE06-D3(BJ)": 2.44, "rev-vdW-DF2": 2.73, "RPBE": 2.49}, {"member": "C₂H₅* → C₂H₅(g)", "note": "The program warned of one of its states in rev-vdW-DF2.", "r²SCAN+rVV10": 0.84, "HSE06-D3(BJ)": 0.79, "rev-vdW-DF2": 0.99, "RPBE": 0.6}, {"member": "H* → H(g)", "r²SCAN+rVV10": 1.42, "HSE06-D3(BJ)": 1.17, "rev-vdW-DF2": 1.52, "RPBE": 1.37}], "agreement": {"margin": 0.03, "all methods but RPBE": {"on_each_member's_sign": {"agree": 4, "disagree": 0}, "on_each_pair's_order": {"agree": 6, "disagree": 0}}, "all methods": {"on_each_member's_sign": {"agree": 4, "disagree": 0}, "on_each_pair's_order": {"agree": 6, "disagree": 0}}, "HSE06-D3(BJ) against r²SCAN+rVV10": {"on_each_member's_sign": {"agree": 4, "disagree": 0}, "on_each_pair's_order": {"agree": 6, "disagree": 0}, "mean_difference": -0.16, "mean_absolute_difference_as_percent_of_the_mean_size": 10.7, "mean_absolute_difference_in_changes_between_members_as_percent_of_their_mean_size": 14.6}, "rev-vdW-DF2 against r²SCAN+rVV10": {"on_each_member's_sign": {"agree": 4, "disagree": 0}, "on_each_pair's_order": {"agree": 6, "disagree": 0}, "mean_difference": 0.102, "mean_absolute_difference_as_percent_of_the_mean_size": 6.8, "mean_absolute_difference_in_changes_between_members_as_percent_of_their_mean_size": 7.8}, "RPBE against r²SCAN+rVV10": {"on_each_member's_sign": {"agree": 4, "disagree": 0}, "on_each_pair's_order": {"agree": 6, "disagree": 0}, "mean_difference": -0.152, "mean_absolute_difference_as_percent_of_the_mean_size": 10.2, "mean_absolute_difference_in_changes_between_members_as_percent_of_their_mean_size": 11.8}}}]}